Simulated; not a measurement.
{"formula": "Ta2MoO6", "space_group": "P-31m", "property": "band gap", "method": {"name": "HSE06, without phonons or spin–orbit coupling", "program": "dft", "known_error": "In our one test on a magnet of a 4d or 5d metal HSE06's gap was about 2 eV wider than the measured one, and in 44 magnetic insulators of 3d metals it missed by 0.7 eV on average."}, "notes": ["Whether the gap is direct is judged in the zone of the magnetic cell, which is twice as large as the crystal's primitive cell and folds its bands.", "Spin–orbit coupling, which is left out, may change this gap.", "An atomic sphere holds only a third to three quarters of a 4d or 5d ion's spin.", "The remaining notes are on the crystal's structure and ground state.", "The gap in r²SCAN+U may be too narrow, but a U on Mo or W can also open a gap in a crystal that is really a metal.", "r²SCAN+U can choose the wrong magnetic order, or give one to a crystal that really has none."], "caution": "Some of these results are doubtful; see the notes after them.", "values": {"band_gap_eV": 0.88, "gap_type": "indirect", "least_direct_gap_eV": 1.26, "band_gap_with_spin_orbit_eV": null, "sizes_of_the_largest_moments_within_atomic_spheres_μB": {"Mo": 1.82, "Ta": 0.18}}, "structure": {"cell": {"a": 5.174, "c": 4.626}, "sites": [["Ta", "2c", "1/3", "2/3", 0], ["Mo", "1b", 0, 0, 0.5], ["O", "6k", 0.3443, 0, 0.2362]], "relaxed_in": "r²SCAN+U (U = 2.7 eV on Mo)", "starting_structure": "a calculated one from the Alexandria database"}, "ground_state": {"method": "r²SCAN+U", "program": "dft", "energy_above_hull_meV_per_atom": 143, "band_gap_eV": 0.25, "band_gap_with_spin_orbit_eV": 0.24, "magnetic_order": "antiferromagnetic"}, "notes_on_the_results": {"notes": ["HSE06 can hold up moments and open a false gap in a compound of a 4d or 5d metal that is really a metal, as many ruthenates and molybdates are.", "HSE06 with spin–orbit coupling isn't set up here for magnets. The change that the coupling makes in r²SCAN+U would leave a gap of 0.88 eV, but what it does to this partly filled shell there needn't hold in HSE06.", "The remaining notes are on the crystal's structure and ground state.", "Another structure of this formula, one built by analogy with a form of CrTa₂O₆, in space group P4_2/mnm, lies 64 meV per atom below the crystal.", "The lowest calculated mixture of competing phases rests on the fitted energy of Mo, with which that metal's compounds are usually off by 0.1 eV for each of its atoms, and seldom by over 0.3. Alloys and other metal-rich compounds of Mo are left out in r²SCAN+U, and one of them might lower the mixture.", "In its magnetic order, a distortion strains the crystal by up to 1.6% and shifts atoms by up to 0.08 Å, which is averaged out in the structure that is given."]}, "run_times": {"this_property": ["HSE06 single point with band energies, 2 runs (18 atoms, 32 k-points, spin-polarised): 31 s (bands at 3 k-points) and 40 s (bands at 5 k-points) on 16 vCPUs (AMD EPYC).", "PBEsol+U single point (18 atoms, 12 k-points, spin-polarised): 4 s on 4 vCPUs (Intel Xeon).", "HSE06 single point (18 atoms, 32 k-points, spin-polarised): 71 s on 16 vCPUs (AMD EPYC).", "Together these used 38 vCPU-minutes."]}}